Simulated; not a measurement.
{"formula": "Na2CrIr2S6", "space_group": "C2/m", "property": "plasma frequency and Fermi velocity", "method": {"name": "r²SCAN", "program": "The DFT code and BoltzTraP2 26.3.1", "known_error": "In our tests on 28 metals, its plasma frequencies missed the measured ones by 13% in the median and were mostly too high, most of all in the magnets Fe and FeSn, at 1.7 and 2.6 times the measured."}, "notes": ["BoltzTraP2 interpolated the bands from 784 irreducible k-points. The sums over the Fermi surface are at 300 K, without spin–orbit coupling. The plasma frequency is Drude's, unscreened. All electrons are taken to have one mean free path λ, which isn't calculated. Correlations that make electrons heavier are left out.", "These are the figures of the magnetic order that is given, and can change much with that order.", "The remaining notes are on the crystal's structure and ground state.", "Without a U, r²SCAN can turn an insulating sulfide or selenide with moments into a metal, as r²SCAN did GaV₄S₈ in our tests, though most such metals had no gap in HSE06 either.", "r²SCAN can give a metal moments that are too large, or that the real one lacks, and can choose the wrong order."], "values": {"plasma_frequency_eV": 1.34, "rms_fermi_velocity_1e5_m_per_s": 1.72, "resistivity_times_mean_free_path_1e-16_ohm_m2": 49.1, "lowest_plasma_frequency_eV": 0.98, "highest_plasma_frequency_eV": 1.63, "resistivity_times_mean_free_path_along_best_axis_1e-16_ohm_m2": 36.3, "resistivity_times_mean_free_path_along_worst_axis_1e-16_ohm_m2": 81.7, "spin_polarisation_of_current_percent": 76}, "structure": {"cell": {"a": 6.09, "b": 10.73, "c": 6.823, "beta": 107.56}, "sites": [["Na", "4g", 0, 0.1652, 0], ["Cr", "2c", 0, 0, 0.5], ["Ir", "4h", 0, 0.3351, 0.5], ["S", "4i", 0.2763, 0, 0.3056], ["S", "8j", 0.2314, 0.1706, 0.6916]], "relaxed_in": "r²SCAN", "starting_structure": "a calculated one from the Alexandria database"}, "ground_state": {"method": "r²SCAN", "program": "dft", "energy_above_hull_meV_per_atom": 71, "magnetic_order": "ferromagnetic"}, "notes_on_the_results": {"notes": ["The plasma frequency is 1.63 eV at 8° from a, 1.34 along b and 0.98 at 8° from the normal to the ab plane, with a root mean square of 1.34.", "The resistivity times λ is 36.3 × 10⁻¹⁶ Ω m² at 8° from a, 47.0 along b and 81.7 at 8° from the normal to the ab plane, with a harmonic mean of 49.1.", "The mean plasma frequency is 1.26 eV for the majority spin and 0.46 eV for the minority spin, which add in squares. In these sums the two spins have 0.40 and 0.05 states per eV and atom, with root-mean-square velocities of 1.72 and 1.71 × 10⁵ m/s. With one relaxation time, the current's spin polarisation is 76%, in favour of the majority spin.", "The remaining notes are on the crystal's structure and ground state.", "The ground state's Fermi level lies about 0.4 eV below a gap of about 1.3 eV, with 1 hole between them for every 11 atoms."]}, "run_times": {"this_property": ["r²SCAN single point with band energies, 5 runs (11 atoms, 8×8×8 k-mesh, spin-polarised): from 28 s (bands at 300 k-points) to 2.5 min (bands at 784 k-points) on 16 vCPUs (Intel Xeon), summing to 5.2 min.", "BoltzTraP2, band interpolation and Boltzmann transport, 3 runs (11 atoms, 7 bands): from 3 s (114 irreducible k-points) to 5 s (784 irreducible k-points) on 4 vCPUs (Intel Xeon), summing to 12 s.", "Together these used 85 vCPU-minutes."]}}